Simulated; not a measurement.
{"formula": "VSeBr", "space_group": "C2/m", "property": "magnetic ordering temperature, exchange couplings and magnons", "method": {"name": "r²SCAN+rVV10 fit to collinear orders' energies, with a classical Monte Carlo", "program": "The DFT code and UppASD 6.0.2", "known_error": "On insulators in our tests, it came within a quarter of the measured ordering temperature for 8 of 17, and was mostly too high."}, "notes": ["The couplings are from the energies of collinear orders, with the relaxed crystal held. 18 runs were made, in cells of up to 24 atoms. The k-meshes have 40 to 128 points.", "The Curie–Weiss temperature is much rougher than an ordering temperature, and can have the wrong sign where couplings compete.", "A coupling's neighbours are the number of such pairs that an atom of its first site has, on average.", "With the same couplings, quantum spins S would have mean-field and Curie–Weiss temperatures (S + 1)/S times as large as these classical ones.", "The remaining notes are on the crystal's structure and ground state.", "Without a U, the gap in r²SCAN+rVV10 of a compound with moments on an open d shell can be several times too narrow.", "r²SCAN+rVV10 can choose the wrong magnetic order, or give one to a crystal that really has none."], "caution": "Some of these results are doubtful; see the notes after them.", "structure": {"cell": {"a": 12.654, "b": 3.638, "c": 6.161, "beta": 99.57}, "sites": [["V", "4i", 0.2485, 0, 0.2929], ["Se", "4i", 0.3761, 0, 0.6297], ["Br", "4i", 0.138, 0, 0.8794]], "relaxed_in": "r²SCAN+rVV10", "starting_structure": "a calculated one from the Alexandria database"}, "values": {"curie_temperature_K": 271, "mean_field_temperature_K": 1230, "curie_weiss_temperature_K": 1230, "model_keeps_the_order": true, "magnon_bandwidth_meV": 589, "mean_spins_with_what_they_induce_μB": {"V": 2.0}, "chief_couplings": [{"pair": "V–V", "distance_Å": 3.13, "neighbours": 2, "J_meV": 124.1}, {"pair": "V–V", "distance_Å": 3.64, "neighbours": 2, "J_meV": 9.7}, {"pair": "V–V", "distance_Å": 4.05, "neighbours": 2, "J_meV": -4.1}, {"pair": "V–V", "distance_Å": 6.02, "neighbours": 2, "J_meV": 21.0}, {"pair": "V–V", "distance_Å": 6.16, "neighbours": 2, "J_meV": 1.8}, {"pair": "V–V", "distance_Å": 6.55, "neighbours": 2, "J_meV": 6.1}]}, "ground_state": {"method": "r²SCAN+rVV10", "program": "dft", "energy_above_hull_meV_per_atom": 0, "magnetic_order": "ferromagnetic"}, "notes_on_the_results": {"notes": ["They are fitted to E = −Σ J e·e over pairs of unit vectors, so a positive J favours parallel spins. There are 7 couplings, out to 6.5 Å, which take in those of longer bonds. Of the couplings, 1 is too small to tell from none, and taken as none. The model lacks a coupling between spins two steps apart along a row of neighbours, at 7.3 Å. The fit misses the energies by 0.81 meV per spin, where those energies span 300 meV per spin.", "All of one atom's couplings add up to: V +317 meV.", "In the model this order is stable against every small turn, so no spiral, canting or other order lies lower. But the coupling that the model lacks, two steps along a row, can turn such an order into a spiral, and usually lowers the ordering temperature. So a spiral isn't ruled out for the crystal.", "In one direction its order has next to no stiffness, since its layers or chains are hardly coupled or since couplings cancel, and a lone layer or chain of such spins never quite orders. So the Monte Carlo's figure is only an estimate: the temperature at which the order spreads across the finite sample that was simulated, or across one of its layers. Whether and where the real crystal orders would depend on its anisotropy and on quantum fluctuations, which are left out.", "The magnons are from linear spin-wave theory without anisotropy, and some spins twist almost freely, at least in one direction, so no stiffness is given for the long waves."]}, "run_times": {"this_property": ["r²SCAN+rVV10 single point, 2 runs (6 atoms, 128 k-points, spin-polarised): 15 to 41 s each on 4 vCPUs (Intel Xeon).", "r²SCAN+rVV10 single point, 16 runs (spin-polarised): from 4 s (12 atoms, 80 k-points) to 53 s (24 atoms, 40 k-points) on 16 vCPUs, summing to 3.9 min.", "UppASD, classical Heisenberg Monte Carlo temperature scan with the model's ground state and spin waves (2 spins and 12 couplings per cell, supercells of some thousands of spins): 15 s on 16 vCPUs (Intel Xeon).", "Together these used 70 vCPU-minutes."]}}